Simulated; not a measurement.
{"formula": "Sc4RhPd5", "space_group": "C2/m", "property": "orbital make-up of the electronic states", "method": {"name": "r²SCAN, with Löwdin's projections of the states", "program": "our DFT code", "known_error": "In our tests on 61 crystals, our DFT code and VASP agreed within 0.05 eV on a centre and 1 point on a share nine times in ten, but another choice of orbitals often changes a share by 10 to 60% of itself, and typically moves a centre by 0.1 eV, or by 0.3 for an early metal's d and 0.7 for a metal's p."}, "notes": ["Our DFT code projects the states on free atoms' orbitals, made orthogonal by Löwdin's method, and our own script averages over energy, so counts and shares are approximate.", "A shell's centre is the mean energy of the middle 80% of its filled states, over all its element's atoms, and its marks are the means around their 10% and 90% points. Its count includes its share of the bonds, so a formally empty shell has one too.", "Energies are from the Fermi level, and states are counted down to −12 eV, or −17 for Sc 3d. A shell may have gaps between its marks, so its centre is a mean and needn't be a level. Weight in a distant band can pull a mark far out, and the centre too.", "Densities of states are of both spins, and are converged to about 5%, except beside narrow peaks and in dips. Those at the Fermi level are averaged over about 0.1 eV, so beside a steep edge they take in its tail.", "The rest of the states lies in shells that aren't named, such as most elements' outer s, or in no orbital, as between the atoms. Most metals' empty p shells aren't projected on, so their neighbours' counts and shares take in part of that weight.", "The d shell of Sc is wide enough to take in part of the neighbours' states, so its weight in the filled states and at the Fermi level can be too high."], "values": {"filled_shells": {"Sc 3d": {"electrons_per_atom": 1.7, "centre_eV": -2.75, "lower_mark_eV": -4.8, "upper_mark_eV": -0.4}, "Rh 4d": {"electrons_per_atom": 8.5, "centre_eV": -2.61, "lower_mark_eV": -4.3, "upper_mark_eV": -1.3}, "Pd 4d": {"electrons_per_atom": 9.3, "centre_eV": -3.62, "lower_mark_eV": -4.8, "upper_mark_eV": -2.1}}, "states_at_the_fermi_level_per_eV_per_atom": 0.44, "mean_states_per_eV_per_atom_in_ranges_from_the_fermi_level": {"−1.5 to 0 eV": 0.43, "−0.3 to 0 eV": 0.42, "0 to 0.3 eV": 0.48, "0 to 1.5 eV": 0.8}, "shares_at_the_fermi_level_percent": {"Sc 3d": 50, "Pd 4d": 15, "Rh 4d": 7, "the rest": 28}, "states_at_the_fermi_level_per_eV_per_atom_of_its_element": {"Sc 3d": 0.56, "Rh 4d": 0.31, "Pd 4d": 0.13}}, "structure": {"cell": {"a": 14.752, "b": 4.334, "c": 5.627, "beta": 111.7}, "sites": [["Sc", "4i", 0.1919, 0, 0.1109], ["Sc", "4i", 0.4177, 0, 0.6716], ["Rh", "2a", 0, 0, 0], ["Pd", "2c", 0, 0, 0.5], ["Pd", "4i", 0.2068, 0, 0.6182], ["Pd", "4i", 0.3873, 0, 0.1597]], "relaxed_in": "r²SCAN", "starting_structure": "a calculated one from the Alexandria database"}, "ground_state": {"method": "r²SCAN", "program": "our DFT code", "energy_above_hull_meV_per_atom": 44, "magnetic_order": "none"}, "notes_on_the_results": {"notes": ["Within 1.5 eV of the Fermi level the density of states, per eV and atom and averaged over about 0.1 eV, is highest (1.29) at +1.40 eV. Within 1.5 eV of the Fermi level it is lowest (0.33) at −0.55 eV."]}, "run_times": {"this_property": ["Our DFT code, r²SCAN single point with density of states (10 atoms, 567 k-points, 3,328-point k-mesh for the density of states): 72 s on 16 vCPUs (AMD EPYC)."]}}